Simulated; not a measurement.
{"formula": "KHgRuCl6", "space_group": "P312", "property": "a calculation that gave no result", "of": {"calculation": "a Mössbauer calculation", "settings": {"element": "Ru"}}, "method": {"name": "a Mössbauer calculation, for the crystal as relaxed in r²SCAN+rVV10", "program": "dft"}, "notes": ["The remaining notes are on the crystal's structure and ground state.", "Without a U, the gap in r²SCAN+rVV10 of a compound with moments on an open d shell can be several times too narrow.", "The magnetic orders were compared without spin–orbit coupling, which is strong on Ru, and can change which is lowest.", "r²SCAN+rVV10 can choose the wrong magnetic order, or give one to a crystal that really has none."], "structure": {"cell": {"a": 6.647, "c": 6.479}, "sites": [["K", "1a", 0, 0, 0], ["Hg", "1d", "1/3", "2/3", 0.5], ["Ru", "1f", "2/3", "1/3", 0.5], ["Cl", "6l", 0.3796, 0.0377, 0.292]], "relaxed_in": "r²SCAN+rVV10", "starting_structure": "a calculated one from the Alexandria database"}, "ground_state": {"method": "r²SCAN+rVV10", "program": "dft", "energy_above_hull_meV_per_atom": 37, "magnetic_order": "antiferromagnetic"}, "notes_on_the_results": {"notes": ["The electrons settled in another state when they were calculated again."]}, "run_times": {"this_calculation": ["r²SCAN+rVV10 single point with electric field gradients, 2 runs (18 atoms, 256 k-points, spin-polarised): 2.4 to 3.2 min each on 16 vCPUs (Intel Xeon)."]}}